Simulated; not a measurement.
{"formula": "CsAgPuCl5", "space_group": "C2/c", "property": "magnetic ground state among collinear orders", "method": {"name": "r²SCAN+rVV10", "program": "dft", "known_error": "On compounds of Ce, Yb and the actinides in our tests, it told rightly whether a magnet has a net moment or is an antiferromagnet in 29 of 41, and gave moments to 30 of 43 that have no magnetic order."}, "notes": ["The moments are spins alone, and a site's is that within a sphere whose radius is about 0.4 of its atom's shortest bond.", "The values with spin–orbit coupling rest on a further run, with no atom moved and the spins started along c. All the others leave it out. A small change in an actinide's spin doesn't show that the coupling matters little.", "A partly filled 5f shell has several states in r²SCAN, and a calculation can end in one that is up to 0.1 eV per atom above the lowest, with another gap and another ranking of the magnetic orders.", "The moments on plutonium are the spins alone, without the orbital moment, which opposes the spin and is usually as large or larger. The real moments on plutonium, and their order, may be quite different, or they may vanish. With five 5f electrons plutonium's real moment is about 1 μB at most, and with six it is zero, so a larger spin here doesn't mean a larger real moment.", "r²SCAN puts the filled 5f levels of plutonium too high and the empty ones too low, so the real gap may be much wider than r²SCAN's, as it was by 1.5 to 2 eV in our tests of three dioxides.", "With spin–orbit coupling a gap in r²SCAN+rVV10 is usually too narrow, so it needn't be nearer the real one than the gap without."], "caution": "Some of these results are doubtful; see the notes after them.", "structure": {"cell": {"a": 8.596, "b": 12.445, "c": 10.115, "beta": 106.64}, "sites": [["Cs", "4e", 0, 0.354, 0.25], ["Ag", "4e", 0, 0.6751, 0.25], ["Pu", "4a", 0, 0, 0], ["Cl", "4e", 0, 0.0816, 0.25], ["Cl", "8f", 0.1029, 0.1991, 0.5901], ["Cl", "8f", 0.1886, 0.4318, 0.954]], "relaxed_in": "r²SCAN+rVV10", "starting_structure": "a calculated one from the Alexandria database"}, "values": {"magnetic_order": "ferromagnetic", "kind_of_order_is_decided_in_this_method": false, "net_moment_μB_per_formula_unit": 5.0, "magnetisation_T": 0.22, "site_moments_μB": {"Pu": 4.7}, "with_spin_orbit": {"sizes_of_spin_moments_μB": {"Pu": 4.55}, "net_spin_moment_μB_per_formula_unit": 4.86}, "without_it_on_the_same_k_points": {"sizes_of_spin_moments_μB": {"Pu": 4.7}, "net_spin_moment_μB_per_formula_unit": 5.0}, "list_of_orders": [{"order": "spins opposed in none of the Pu–Pu pairs at 5.06 Å and half at 7.56 Å", "energy_meV_per_magnetic_atom": -0.3}, {"order": "parallel spins", "energy_meV_per_magnetic_atom": 0}, {"order": "spins opposed in none of the Pu–Pu pairs at 5.06 Å and all at 7.56 Å", "energy_meV_per_magnetic_atom": 0.2}, {"order": "spins opposed in half of the Pu–Pu pairs at 5.06 Å and none at 7.56 Å", "energy_meV_per_magnetic_atom": 2.4}, {"order": "spins opposed in all of the Pu–Pu pairs at 5.06 Å and none at 7.56 Å", "energy_meV_per_magnetic_atom": 4.8}]}, "ground_state": {"method": "r²SCAN+rVV10", "program": "dft", "energy_above_hull_meV_per_atom": 64}, "notes_on_the_results": {"notes": ["By their coarse meshes of k-points, the list's energies can be several meV off.", "The magnetic order is undecided, since the lowest states are too close to rank with confidence. One of them has opposed spins and no net moment, and the values are for another.", "This is the lowest state found from 11 collinear starts. The list's distances and energies, per Pu, are from rougher runs with fewer k-points, on the structure relaxed from parallel spins. With the full k-points, and relaxed only where that promised a gain, the best other state lies 0.2 meV per Pu higher. In the rougher runs, an opposed order at +2.5 meV per Pu has a gap in r²SCAN+rVV10 that is 0.06 eV wider than parallel spins'. The list leaves out further states, from +2.5 up."]}}